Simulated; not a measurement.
{"material": "Re2P", "space_group": "Pnma (62)", "method": "Plane-wave PAW DFT in our DFT code, on a perfect, fully ordered crystal, which may really be disordered, or stable only at another pressure or temperature. The main method, r²SCAN, relaxed it at 0 K within its space group, and searched its primitive cell for a lower electronic or magnetic state. Its Fermi surface is in r²SCAN, PBEsol, LAK (the meta-GGA of Lebeda, Aschebrock and Kümmel), HSE06 and r²SCAN with spin–orbit coupling, all from that structure and any moments, with no further search. Spin–orbit coupling is left out unless it's named. The interpolated bands were cut into sheets at a row of energies, for a thermal mean at 295 K, and Chambers's formula was summed over the electrons' semiclassical orbits on them, without magnetic breakdown. Except in any section on phonons, the scattering isn't calculated. Every state is assumed to have either the same mean free path λ or the same relaxation time, whose size then cancels from the weak-field Hall coefficient. In r²SCAN, PBEsol, LAK, HSE06 and r²SCAN with spin–orbit coupling the sheets are the program's coarser ones, since the run with the usual ones failed. The Hall tensors for assumed scattering in r²SCAN, PBEsol, LAK, HSE06 and r²SCAN with spin–orbit coupling, at 295 K, and any bands' parts of them, come instead from further runs, in which our own code summed the weak-field limit of Chambers's formula over the sheets' triangles, with no orbits. Those sheets were cut at the usual accuracy, though in r²SCAN, PBEsol, LAK, HSE06 and r²SCAN with spin–orbit coupling without the program's optional refinement.", "definitions": "The Hall tensor R is that of E = (R B) × J, and is negative for electrons. Its mean is a third of its trace. The Hall density is 1/|eR|, from that mean, and counts the carriers only for a single round pocket. ρλ is the resistivity times an equal path, and its mean is that of the mean conductivity. The Hall mobility is the size of the mean R over the mean resistivity, so in an anisotropic metal it mixes directions. It's left out where the anisotropy is extreme, or puts it above the mobility for every choice of axes. The ballistic conductance is per area of the named plane. x lies along a, y in the plane of a and b, and z at right angles to both.", "tests": "Our tests, as shares of a Hall tensor's largest component (or of 0.5e-10 m³/C, if that is more), for assumed scattering: in the main method, finer meshes and sheets moved about 4,000 metals' tensors at 0 K by a median 0.3%, about one in 100 by over 10%, and the worst by 56%. Our own sum over the triangles stands in for the orbits where the usual sheets failed, where ρλ differs over tenfold between directions, or where the tensors at 0 and 295 K lie very far apart. In PBEsol, VASP with BoltzTraP2 repeated 131 cells of up to 8 atoms within a median 2.5% for equal paths and 5% for equal times, though a tenth were over about 20% off, and the worst 73%. The finer settings moved the mean transverse magnetoresistance at 100 T nm by a median 0.3% of itself and up to 20%, where it's over 0.001%. HSE06's k-mesh is twice as coarse as the others', and neither it nor the phonons' meshes were tested.", "lab_check": "Our Hall coefficients missed their lab check, which was fixed beforehand for equal paths. In 15 nonmagnetic compounds at room temperature, two of them silicides and none an aluminide, the main method's differed from the measured ones by a median 59%, with one sign wrong, and 5 of 14 elements' signs were wrong too. For equal times the compounds' differed by 57%, with no sign wrong. With the phonons' own scattering they differed by 39%, with no sign wrong, in the 14 that gave a value. Most of the measurements are of films or were read off figures, and three doubtful ones were left out. Other studies of three of our worst misses, which we looked for only afterwards, differ from those used by up to tenfold and lie nearer to ours, so these figures may overstate our errors up to twofold.", "series": ["Crystals in Pnma with 4 P and 4+4 X in the primitive cell: Hall coefficients"], "doubts": ["Some of these results are doubtful; see the notes after them."], "with_the_phonons'_scattering": "Its phonons weren't calculated, so its stability is unchecked too.", "Hall_coefficient_at_295_K_for_assumed_scattering_1e-10_m3_C": {"r²SCAN": {"equal_mean_free_paths": {"field along a": -1.54, "field along b": -1.67, "field along c": 0.745, "mean": -0.821}, "equal_relaxation_times": {"field along a": -2.35, "field along b": -2.78, "field along c": 0.566, "mean": -1.52}}, "PBEsol": {"equal_mean_free_paths": {"field along a": -1.56, "field along b": -1.63, "field along c": 0.783, "mean": -0.803}, "equal_relaxation_times": {"field along a": -2.29, "field along b": -2.78, "field along c": 0.553, "mean": -1.5}}, "LAK": {"equal_mean_free_paths": {"field along a": -1.53, "field along b": -1.76, "field along c": 0.609, "mean": -0.895}, "equal_relaxation_times": {"field along a": -2.5, "field along b": -2.83, "field along c": 0.489, "mean": -1.61}}, "HSE06": {"equal_mean_free_paths": {"field along a": -1.57, "field along b": -1.7, "field along c": 0.656, "mean": -0.874}, "equal_relaxation_times": {"field along a": -2.5, "field along b": -2.71, "field along c": 0.724, "mean": -1.5}}, "r²SCAN with spin–orbit coupling": {"equal_mean_free_paths": {"field along a": -1.98, "field along b": -1.21, "field along c": 2.04, "mean": -0.381}, "equal_relaxation_times": {"field along a": -2.57, "field along b": -2.07, "field along c": 1.93, "mean": -0.904}}}, "its_mean_for_equal_paths": {"sign": "All 5 methods with a value have it negative, though they share that assumption.", "range_across_methods_1e-10_m3_C": 0.514, "as_percent_of_their_mean_size": 68.0}, "from_that_mean": {"r²SCAN": {"sign": "as of electrons", "Hall_density_1e22_per_cm3": 7.6, "Hall_density_per_atom": 1.04, "Hall_mobility_for_each_nm_of_path_cm2_V_s": 0.63}, "PBEsol": {"sign": "as of electrons", "Hall_density_1e22_per_cm3": 7.77, "Hall_density_per_atom": 1.06, "Hall_mobility_for_each_nm_of_path_cm2_V_s": 0.622}, "LAK": {"sign": "as of electrons", "Hall_density_1e22_per_cm3": 6.97, "Hall_density_per_atom": 0.951, "Hall_mobility_for_each_nm_of_path_cm2_V_s": 0.674}, "HSE06": {"sign": "as of electrons", "Hall_density_1e22_per_cm3": 7.14, "Hall_density_per_atom": 0.975, "Hall_mobility_for_each_nm_of_path_cm2_V_s": 0.644}, "r²SCAN with spin–orbit coupling": {"sign": "as of electrons", "Hall_density_1e22_per_cm3": 16.4, "Hall_density_per_atom": 2.24, "Hall_mobility_for_each_nm_of_path_cm2_V_s": 0.272}}, "by_band_in_r²SCAN_for_equal_paths": {"about": "The bands near the Fermi level, upwards in energy, but for those with next to no part. Two that a screw axis sticks together on a face of the zone count as one.", "bands": [{"percent_of_the_conductivity": 35.1, "part_of_the_mean_Hall_coefficient_1e-10_m3_C": 0.676}, {"percent_of_the_conductivity": 64.8, "part_of_the_mean_Hall_coefficient_1e-10_m3_C": -1.5}]}, "magnetoresistance": {"about": "The rise of the resistivity in a field, in % and to no finer than 0.001, for equal paths. It depends only on the field times the path. A mean is over fields and currents along x, y and z. These values have no lab check.", "transverse_mean": {"r²SCAN": {"100 T nm": 1.1, "1000 T nm": 23.0}, "PBEsol": {"100 T nm": 1.2, "1000 T nm": 24.0}, "LAK": {"100 T nm": 0.96, "1000 T nm": 22.0}, "HSE06": {"100 T nm": 0.78, "1000 T nm": 20.0}, "r²SCAN with spin–orbit coupling": {"100 T nm": 1.4, "1000 T nm": 31.0}}, "longitudinal_mean": {"r²SCAN": {"100 T nm": 0.47, "1000 T nm": 9.3}, "PBEsol": {"100 T nm": 0.51, "1000 T nm": 9.7}, "LAK": {"100 T nm": 0.4, "1000 T nm": 8.4}, "HSE06": {"100 T nm": 0.29, "1000 T nm": 6.9}, "r²SCAN with spin–orbit coupling": {"100 T nm": 0.29, "1000 T nm": 7.0}}, "in_r²SCAN_at_100_T_nm": {"field along x": {"current along x": 0.5, "current along y": 1.0, "current along z": 1.3}, "field along y": {"current along x": 1.2, "current along y": 0.57, "current along z": 1.1}, "field along z": {"current along x": 0.77, "current along y": 1.1, "current along z": 0.35}}}, "Fermi_surface": {"r²SCAN": {"rho_lambda_1e-16_ohm_m2": {"along a": 16.6, "along b": 12.5, "along c": 11.1, "mean": 13.0}, "mean_speed_1e5_m_s": 5.09, "ballistic_conductance_1e15_S_m2": {"(001)": 0.602, "(100)": 0.504, "(010)": 0.581, "(110)": 0.55, "(101)": 0.541, "(011)": 0.596, "(111)": 0.566}}, "PBEsol": {"rho_lambda_1e-16_ohm_m2": {"along a": 15.8, "along b": 12.7, "along c": 11.0, "mean": 12.9}, "mean_speed_1e5_m_s": 4.89, "ballistic_conductance_1e15_S_m2": {"(001)": 0.608, "(100)": 0.522, "(010)": 0.578, "(110)": 0.55, "(101)": 0.554, "(011)": 0.594, "(111)": 0.566}}, "LAK": {"rho_lambda_1e-16_ohm_m2": {"along a": 17.6, "along b": 12.5, "along c": 11.2, "mean": 13.3}, "mean_speed_1e5_m_s": 5.2, "ballistic_conductance_1e15_S_m2": {"(001)": 0.593, "(100)": 0.481, "(010)": 0.577, "(110)": 0.544, "(101)": 0.523, "(011)": 0.592, "(111)": 0.56}}, "HSE06": {"rho_lambda_1e-16_ohm_m2": {"along a": 18.9, "along b": 12.6, "along c": 11.3, "mean": 13.6}, "mean_speed_1e5_m_s": 5.97, "ballistic_conductance_1e15_S_m2": {"(001)": 0.586, "(100)": 0.456, "(010)": 0.569, "(110)": 0.533, "(101)": 0.507, "(011)": 0.585, "(111)": 0.549}}, "r²SCAN with spin–orbit coupling": {"rho_lambda_1e-16_ohm_m2": {"along a": 16.1, "along b": 13.5, "along c": 12.7, "mean": 14.0}, "mean_speed_1e5_m_s": 4.71, "ballistic_conductance_1e15_S_m2": {"(001)": 0.538, "(100)": 0.499, "(010)": 0.536, "(110)": 0.519, "(101)": 0.515, "(011)": 0.55, "(111)": 0.529}}}, "at_0_K": {"Hall_coefficient_1e-10_m3_C": {"r²SCAN": {"equal_mean_free_paths": {"field along a": -1.62, "field along b": -1.74, "field along c": 0.622, "mean": -0.913}, "equal_relaxation_times": {"field along a": -2.37, "field along b": -2.79, "field along c": 0.482, "mean": -1.56}}}, "largest_change_of_a_component_with_finer_meshes_and_sheets_in_r²SCAN": {"equal_mean_free_paths": {"1e-10_m3_C": 0.004, "percent_of_the_largest_component": 0.3}, "equal_relaxation_times": {"1e-10_m3_C": 0.005, "percent_of_the_largest_component": 0.2}}}, "copper_calculated_likewise": {"Hall_coefficient_at_295_K_1e-10_m3_C": {"with_the_phonons'_scattering": {"r²SCAN": -0.399, "PBEsol": -0.389, "RPBE": -0.477}, "equal_mean_free_paths": {"r²SCAN": -0.357, "PBEsol": -0.358, "LAK": -0.35, "HSE06": -0.375}, "equal_relaxation_times": {"r²SCAN": -0.452, "PBEsol": -0.453, "LAK": -0.444, "HSE06": -0.472}}, "transverse_magnetoresistance_at_100_T_nm_percent": {"r²SCAN": 0.027, "PBEsol": 0.027, "LAK": 0.027, "HSE06": 0.028}}, "structure_in_r²SCAN": {"conventional_cell": {"lengths_A": [5.528, 2.945, 10.056], "angles_deg": [90.0, 90.0, 90.0]}, "primitive_vectors_A": [[5.528, 0.0, 0.0], [0.0, 2.945, 0.0], [0.0, 0.0, 10.056]], "fractional_sites": [["Re", 0.1468, 0.25, 0.2132], ["Re", 0.3532, 0.75, 0.7132], ["Re", 0.8532, 0.75, 0.7868], ["Re", 0.6468, 0.25, 0.2868], ["Re", 0.1749, 0.25, 0.9353], ["Re", 0.3251, 0.75, 0.4353], ["Re", 0.8251, 0.75, 0.0647], ["Re", 0.6749, 0.25, 0.5647], ["P", 0.0985, 0.25, 0.602], ["P", 0.4015, 0.75, 0.102], ["P", 0.9015, 0.75, 0.398], ["P", 0.5985, 0.25, 0.898]]}, "notes_on_the_results": {"doubts": ["In HSE06 the program warned of a possible lower state, with a gap or unpaired spins, though true metals can get that warning too. None was searched for."]}, "run_times": ["r²SCAN relaxation of the crystal, with a search for lower electronic states, in our DFT code (12 atoms): 220 s on 32 vCPUs (AMD EPYC 9755).", "r²SCAN Fermi sheets at 295 K, with their orbits in a magnetic field, in our DFT code, in which at least one calculation stopped for want of memory: 466 s on 16 vCPUs (Intel Xeon).", "r²SCAN Fermi sheets at 295 K, with their orbits in a magnetic field, in our DFT code (12 atoms): 81 s on 16 vCPUs (Intel Xeon).", "r²SCAN Fermi sheets at 0 K, with their orbits in a magnetic field, in our DFT code, 2 runs (12 atoms): 57 to 107 s each on 16 vCPUs (AMD EPYC 9R45, Intel Xeon).", "PBEsol Fermi sheets at 295 K, with their orbits in a magnetic field, in our DFT code, in which at least one calculation stopped for want of memory: 310 s on 16 vCPUs (Intel Xeon).", "PBEsol Fermi sheets at 295 K, with their orbits in a magnetic field, in our DFT code (12 atoms): 100 s on 16 vCPUs (Intel Xeon).", "LAK Fermi sheets at 295 K, with their orbits in a magnetic field, in our DFT code, in which at least one calculation stopped for want of memory: 150 s on 16 vCPUs (AMD EPYC).", "LAK Fermi sheets at 295 K, with their orbits in a magnetic field, in our DFT code (12 atoms): 119 s on 16 vCPUs (Intel Xeon).", "HSE06 Fermi sheets at 295 K, with their orbits in a magnetic field, in our DFT code, in which at least one calculation stopped for want of memory: 530 s on 16 vCPUs (Intel Xeon).", "HSE06 Fermi sheets at 295 K, with their orbits in a magnetic field, in our DFT code (12 atoms): 118 s on 16 vCPUs (Intel Xeon).", "r²SCAN with spin–orbit coupling Fermi sheets at 295 K, with their orbits in a magnetic field, in our DFT code, in which at least one calculation stopped for want of memory: 292 s on 16 vCPUs (AMD EPYC).", "r²SCAN with spin–orbit coupling Fermi sheets at 295 K, with their orbits in a magnetic field, in our DFT code (12 atoms): 129 s on 16 vCPUs (AMD EPYC).", "r²SCAN Fermi sheets at 295 K, for the sum over their triangles, in our DFT code (12 atoms): 49 s on 16 vCPUs (AMD EPYC).", "PBEsol Fermi sheets at 295 K, for the sum over their triangles, in our DFT code (12 atoms): 46 s on 16 vCPUs (AMD EPYC).", "LAK Fermi sheets at 295 K, for the sum over their triangles, in our DFT code (12 atoms): 95 s on 16 vCPUs (Intel Xeon).", "HSE06 Fermi sheets at 295 K, for the sum over their triangles, in our DFT code (12 atoms): 94 s on 16 vCPUs (AMD EPYC).", "r²SCAN with spin–orbit coupling Fermi sheets at 295 K, for the sum over their triangles, in our DFT code (12 atoms): 187 s on 16 vCPUs (Intel Xeon)."]}